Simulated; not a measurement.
{"material": "amorphous B₀.₉Ga₀.₁O₁.₅ on GaN", "family": "amorphous insulators on GaN and silicon carbide", "design": {"channel": "GaN", "host": "B", "guest": "Ga", "share": 0.1, "nitrogen": 0}, "what": "one periodic stack of amorphous B₀.₉Ga₀.₁O₁.₅ and GaN(0001), with two interfaces", "formula": "Ga125B49H18N120O90", "method": "Quenched from the melt with the learned potential PET-MAD, and partly relaxed in r²SCAN with the channel's inner planes held. The barriers use this stack's line-up, HSE06 edges for the channel, and dielectric-dependent PBE0 edges for the vibrating glass. The channel is two mirrored halves, whose backs are capped with hydrogen and face each other across a gap.", "check_against_measurements": {"summary": "Barriers for holes were compared with 18 photoemission values from three groups, mostly of simple oxides on GaN. A change of insulator within one group's values was 0.63 eV off, against 1.03 eV for predicting no change, but among the metal oxides alone it was hardly better than predicting no change. Barriers for electrons failed the same check (1.6 eV off, no better than no change), and oxynitrides, the interface's own dipole and the other properties are unchecked.", "properties": {"barrier for holes": {"bar": "missed, with an error in a change of 0.63 eV, where 0.5 was allowed and predicting no change gives 1.03", "least_change_taken_as_resolved": "0.65 eV"}}, "failed": {"barrier for electrons": "an error in a change of 1.63 eV, against a bar of 0.50 and 1.60 for predicting no change"}}, "known_limit": "Against 12 measured cases on GaN and SiC, ten of this method's conduction edges were within about 0.8 eV, as often high as low. MgO's was about 3 eV too low, and that of an oxide of Al and Ti 1.5 eV too high. So a change in the barrier for electrons between insulators was no better than predicting none.", "caveats": ["By our own rule, a cell is partly crystallised if its cations' strongest Bragg peak is over half a perfect crystal's. Glassy ones have 0.15 to 0.4 of it, and some lie between.", "The hybrid's gaps of these glasses can miss those of real films by about 2 eV either way. Silica's is 9.9 eV against a measured 8.9 (Afanas'ev and Stesmans, 2000), and MgO's barriers on GaN are 2.3 eV for holes and 0.1 for electrons, against a measured 1.2 and 2.8 (Supardan and colleagues, 2019)."], "quench_ps": 13.8, "partly_crystallised": false, "strongest_bragg_peak_of_the_cations": 0.178, "barriers_ev": {"electrons": 5.376, "holes": 0.928}, "r2scan_gap_at_one_k_point_ev": 0.296, "largest_force_left_ev_angstrom": 0.463, "structure_from_learned_potential": {"lattice_angstrom": [[9.567, 5.524, 0.0], [-9.567, 5.524, 0.0], [0.0, 0.0, 48.84]], "sites_fractional": [["Ga", 0.996, 0.5012, 0.574], ["Ga", 0.1639, 0.8382, 0.5736], ["Ga", 0.0006, 0.9984, 0.5754], ["Ga", 0.1649, 0.3347, 0.5735], ["Ga", 0.3231, 0.662, 0.5761], ["Ga", 0.3358, 0.1739, 0.5756], ["Ga", 0.4978, 0.5018, 0.5726], ["Ga", 0.6536, 0.8212, 0.5758], ["Ga", 0.4958, 0.0012, 0.5744], ["Ga", 0.6668, 0.3327, 0.5668], ["Ga", 0.83, 0.6616, 0.5742], ["Ga", 0.8299, 0.1662, 0.5761], ["N", 0.1627, 0.67, 0.5615], ["N", 0.3316, 0.0063, 0.5612], ["N", 0.1651, 0.1641, 0.5614], ["N", 0.3316, 0.5005, 0.5607], ["N", 0.4922, 0.831, 0.5624], ["N", 0.501, 0.3367, 0.5605], ["N", 0.6659, 0.6649, 0.561], ["N", 0.8279, 0.9941, 0.5645], ["N", 0.6649, 0.1648, 0.5605], ["N", 0.8311, 0.4989, 0.559], ["N", 0.9932, 0.8316, 0.5612], ["N", 0.9954, 0.3327, 0.5619], ["Ga", 0.1668, 0.6675, 0.5216], ["Ga", 0.3331, 0.0012, 0.5215], ["Ga", 0.1665, 0.1656, 0.5215], ["Ga", 0.3327, 0.5005, 0.5211], ["Ga", 0.4984, 0.8325, 0.522], ["Ga", 0.4984, 0.3334, 0.5202], ["Ga", 0.6672, 0.6669, 0.5212], ["Ga", 0.8328, 0.9988, 0.5225], ["Ga", 0.6666, 0.1646, 0.5204], ["Ga", 0.8348, 0.5015, 0.5197], ["Ga", 0.9993, 0.8335, 0.5213], ["Ga", 0.9991, 0.3332, 0.5217], ["N", 0.0, 0.5, 0.5082], ["N", 0.1667, 0.8333, 0.5082], ["N", 0.0, 0.0, 0.5082], ["N", 0.1667, 0.3333, 0.5082], ["N", 0.3333, 0.6667, 0.5082], ["N", 0.3333, 0.1667, 0.5082], ["N", 0.5, 0.5, 0.5082], ["N", 0.6667, 0.8333, 0.5082], ["N", 0.5, 0.0, 0.5082], ["N", 0.6667, 0.3333, 0.5082], ["N", 0.8333, 0.6667, 0.5082], ["N", 0.8333, 0.1667, 0.5082], ["Ga", 0.0, 0.5, 0.4681], ["Ga", 0.1667, 0.8333, 0.4681], ["Ga", 0.0, 0.0, 0.4681], ["Ga", 0.1667, 0.3333, 0.4681], ["Ga", 0.3333, 0.6667, 0.4681], ["Ga", 0.3333, 0.1667, 0.4681], ["Ga", 0.5, 0.5, 0.4681], ["Ga", 0.6667, 0.8333, 0.4681], ["Ga", 0.5, 0.0, 0.4681], ["Ga", 0.6667, 0.3333, 0.4681], ["Ga", 0.8333, 0.6667, 0.4681], ["Ga", 0.8333, 0.1667, 0.4681], ["N", 0.1667, 0.6667, 0.455], ["N", 0.3333, 1.0, 0.455], ["N", 0.1667, 0.1667, 0.455], ["N", 0.3333, 0.5, 0.455], ["N", 0.5, 0.8333, 0.455], ["N", 0.5, 0.3333, 0.455], ["N", 0.6667, 0.6667, 0.455], ["N", 0.8333, 1.0, 0.455], ["N", 0.6667, 0.1667, 0.455], ["N", 0.8333, 0.5, 0.455], ["N", 0.0, 0.8333, 0.455], ["N", 1.0, 0.3333, 0.455], ["Ga", 0.1667, 0.6667, 0.4149], ["Ga", 0.3333, 1.0, 0.4149], ["Ga", 0.1667, 0.1667, 0.4149], ["Ga", 0.3333, 0.5, 0.4149], ["Ga", 0.5, 0.8333, 0.4149], ["Ga", 0.5, 0.3333, 0.4149], ["Ga", 0.6667, 0.6667, 0.4149], ["Ga", 0.8333, 1.0, 0.4149], ["Ga", 0.6667, 0.1667, 0.4149], ["Ga", 0.8333, 0.5, 0.4149], ["Ga", 0.0, 0.8333, 0.4149], ["Ga", 1.0, 0.3333, 0.4149], ["N", 0.0, 0.5, 0.4018], ["N", 0.1667, 0.8333, 0.4018], ["N", 0.0, 0.0, 0.4018], ["N", 0.1667, 0.3333, 0.4018], ["N", 0.3333, 0.6667, 0.4018], ["N", 0.3333, 0.1667, 0.4018], ["N", 0.5, 0.5, 0.4018], ["N", 0.6667, 0.8333, 0.4018], ["N", 0.5, 0.0, 0.4018], ["N", 0.6667, 0.3333, 0.4018], ["N", 0.8333, 0.6667, 0.4018], ["N", 0.8333, 0.1667, 0.4018], ["Ga", 0.0, 0.5, 0.3618], ["Ga", 0.1667, 0.8333, 0.3618], ["Ga", 0.0, 0.0, 0.3618], ["Ga", 0.1667, 0.3333, 0.3618], ["Ga", 0.3333, 0.6667, 0.3618], ["Ga", 0.3333, 0.1667, 0.3618], ["Ga", 0.5, 0.5, 0.3618], ["Ga", 0.6667, 0.8333, 0.3618], ["Ga", 0.5, 0.0, 0.3618], ["Ga", 0.6667, 0.3333, 0.3618], ["Ga", 0.8333, 0.6667, 0.3618], ["Ga", 0.8333, 0.1667, 0.3618], ["N", 0.1667, 0.6667, 0.3487], ["N", 0.3333, 1.0, 0.3487], ["N", 0.1667, 0.1667, 0.3487], ["N", 0.3333, 0.5, 0.3487], ["N", 0.5, 0.8333, 0.3487], ["N", 0.5, 0.3333, 0.3487], ["N", 0.6667, 0.6667, 0.3487], ["N", 0.8333, 1.0, 0.3487], ["N", 0.6667, 0.1667, 0.3487], ["N", 0.8333, 0.5, 0.3487], ["N", 0.0, 0.8333, 0.3487], ["N", 1.0, 0.3333, 0.3487], ["H", 0.3333, 1.0, 0.3278], ["H", 0.1667, 0.1667, 0.3278], ["H", 0.3333, 0.5, 0.3278], ["H", 0.5, 0.8333, 0.3278], ["H", 0.6667, 0.6667, 0.3278], ["H", 0.6667, 0.1667, 0.3278], ["H", 0.8333, 0.5, 0.3278], ["H", 0.0, 0.8333, 0.3278], ["H", 1.0, 0.3333, 0.3278], ["Ga", 0.0024, 0.4949, 0.9988], ["Ga", 0.1612, 0.8266, 0.0012], ["Ga", 0.0013, 0.0006, 0.0012], ["Ga", 0.1665, 0.33, 0.9995], ["Ga", 0.3273, 0.6641, 0.9995], ["Ga", 0.3351, 0.1643, 0.9995], ["Ga", 0.4969, 0.5009, 0.0063], ["Ga", 0.6689, 0.8365, 0.9994], ["Ga", 0.4922, 0.9957, 0.9998], ["Ga", 0.6677, 0.3334, 0.006], ["Ga", 0.8409, 0.6689, 0.9999], ["Ga", 0.8373, 0.1661, 0.9998], ["N", 0.1633, 0.6632, 0.0143], ["N", 0.3282, 0.9957, 0.0138], ["N", 0.1715, 0.1659, 0.0129], ["N", 0.3337, 0.503, 0.0144], ["N", 0.5001, 0.8321, 0.0115], ["N", 0.5004, 0.3348, 0.0134], ["N", 0.6692, 0.6674, 0.011], ["N", 0.8308, 0.9968, 0.0146], ["N", 0.6637, 0.1631, 0.0116], ["N", 0.8346, 0.4985, 0.0132], ["N", 0.0007, 0.8349, 0.0141], ["N", 0.9998, 0.3286, 0.0139], ["Ga", 0.1661, 0.6661, 0.0534], ["Ga", 0.332, 0.9989, 0.0534], ["Ga", 0.1671, 0.1668, 0.0529], ["Ga", 0.3312, 0.5004, 0.0541], ["Ga", 0.4998, 0.8326, 0.0526], ["Ga", 0.4986, 0.332, 0.0546], ["Ga", 0.669, 0.6689, 0.0534], ["Ga", 0.8334, 0.9998, 0.0536], ["Ga", 0.6668, 0.1644, 0.0534], ["Ga", 0.836, 0.5014, 0.0536], ["Ga", 0.0011, 0.8345, 0.0536], ["Ga", 0.0002, 0.3329, 0.0531], ["N", 0.0, 0.5, 0.0663], ["N", 0.1667, 0.8333, 0.0663], ["N", 0.0, 0.0, 0.0663], ["N", 0.1667, 0.3333, 0.0663], ["N", 0.3333, 0.6667, 0.0663], ["N", 0.3333, 0.1667, 0.0663], ["N", 0.5, 0.5, 0.0663], ["N", 0.6667, 0.8333, 0.0663], ["N", 0.5, 0.0, 0.0663], ["N", 0.6667, 0.3333, 0.0663], ["N", 0.8333, 0.6667, 0.0663], ["N", 0.8333, 0.1667, 0.0663], ["Ga", 0.0, 0.5, 0.1064], ["Ga", 0.1667, 0.8333, 0.1064], ["Ga", 0.0, 0.0, 0.1064], ["Ga", 0.1667, 0.3333, 0.1064], ["Ga", 0.3333, 0.6667, 0.1064], ["Ga", 0.3333, 0.1667, 0.1064], ["Ga", 0.5, 0.5, 0.1064], ["Ga", 0.6667, 0.8333, 0.1064], ["Ga", 0.5, 0.0, 0.1064], ["Ga", 0.6667, 0.3333, 0.1064], ["Ga", 0.8333, 0.6667, 0.1064], ["Ga", 0.8333, 0.1667, 0.1064], ["N", 0.1667, 0.6667, 0.1195], ["N", 0.3333, 1.0, 0.1195], ["N", 0.1667, 0.1667, 0.1195], ["N", 0.3333, 0.5, 0.1195], ["N", 0.5, 0.8333, 0.1195], ["N", 0.5, 0.3333, 0.1195], ["N", 0.6667, 0.6667, 0.1195], ["N", 0.8333, 1.0, 0.1195], ["N", 0.6667, 0.1667, 0.1195], ["N", 0.8333, 0.5, 0.1195], ["N", 0.0, 0.8333, 0.1195], ["N", 1.0, 0.3333, 0.1195], ["Ga", 0.1667, 0.6667, 0.1595], ["Ga", 0.3333, 1.0, 0.1595], ["Ga", 0.1667, 0.1667, 0.1595], ["Ga", 0.3333, 0.5, 0.1595], ["Ga", 0.5, 0.8333, 0.1595], ["Ga", 0.5, 0.3333, 0.1595], ["Ga", 0.6667, 0.6667, 0.1595], ["Ga", 0.8333, 1.0, 0.1595], ["Ga", 0.6667, 0.1667, 0.1595], ["Ga", 0.8333, 0.5, 0.1595], ["Ga", 0.0, 0.8333, 0.1595], ["Ga", 1.0, 0.3333, 0.1595], ["N", 0.0, 0.5, 0.1726], ["N", 0.1667, 0.8333, 0.1726], ["N", 0.0, 0.0, 0.1726], ["N", 0.1667, 0.3333, 0.1726], ["N", 0.3333, 0.6667, 0.1726], ["N", 0.3333, 0.1667, 0.1726], ["N", 0.5, 0.5, 0.1726], ["N", 0.6667, 0.8333, 0.1726], ["N", 0.5, 0.0, 0.1726], ["N", 0.6667, 0.3333, 0.1726], ["N", 0.8333, 0.6667, 0.1726], ["N", 0.8333, 0.1667, 0.1726], ["Ga", 0.0, 0.5, 0.2127], ["Ga", 0.1667, 0.8333, 0.2127], ["Ga", 0.0, 0.0, 0.2127], ["Ga", 0.1667, 0.3333, 0.2127], ["Ga", 0.3333, 0.6667, 0.2127], ["Ga", 0.3333, 0.1667, 0.2127], ["Ga", 0.5, 0.5, 0.2127], ["Ga", 0.6667, 0.8333, 0.2127], ["Ga", 0.5, 0.0, 0.2127], ["Ga", 0.6667, 0.3333, 0.2127], ["Ga", 0.8333, 0.6667, 0.2127], ["Ga", 0.8333, 0.1667, 0.2127], ["N", 0.1667, 0.6667, 0.2258], ["N", 0.3333, 1.0, 0.2258], ["N", 0.1667, 0.1667, 0.2258], ["N", 0.3333, 0.5, 0.2258], ["N", 0.5, 0.8333, 0.2258], ["N", 0.5, 0.3333, 0.2258], ["N", 0.6667, 0.6667, 0.2258], ["N", 0.8333, 1.0, 0.2258], ["N", 0.6667, 0.1667, 0.2258], ["N", 0.8333, 0.5, 0.2258], ["N", 0.0, 0.8333, 0.2258], ["N", 1.0, 0.3333, 0.2258], ["H", 0.3333, 1.0, 0.2467], ["H", 0.1667, 0.1667, 0.2467], ["H", 0.3333, 0.5, 0.2467], ["H", 0.5, 0.8333, 0.2467], ["H", 0.6667, 0.6667, 0.2467], ["H", 0.6667, 0.1667, 0.2467], ["H", 0.8333, 0.5, 0.2467], ["H", 0.0, 0.8333, 0.2467], ["H", 1.0, 0.3333, 0.2467], ["O", 0.0184, 0.7073, 0.7334], ["O", 0.8017, 0.3454, 0.6885], ["O", 0.992, 0.3471, 0.7099], ["O", 0.4003, 0.1742, 0.9644], ["O", 0.645, 0.4074, 0.6726], ["B", 0.391, 0.0638, 0.951], ["O", 0.5758, 0.7417, 0.6096], ["O", 0.9714, 0.0067, 0.9645], ["O", 0.7593, 0.82, 0.9154], ["O", 0.8235, 0.9817, 0.6335], ["O", 0.3777, 0.2404, 0.6115], ["B", 0.0588, 0.0406, 0.7247], ["B", 0.6129, 0.946, 0.7433], ["O", 0.1732, 0.4624, 0.9119], ["O", 0.4324, 0.9066, 0.7891], ["B", 0.4997, 0.9952, 0.6355], ["O", 0.6885, 0.0057, 0.8297], ["B", 0.6989, 0.2739, 0.8013], ["Ga", 0.5969, 0.5807, 0.7302], ["B", 0.7955, 0.8723, 0.7289], ["O", 0.528, 0.3609, 0.9038], ["O", 0.7044, 0.4084, 0.8694], ["O", 0.8719, 0.7247, 0.8909], ["O", 0.5425, 0.5427, 0.6875], ["O", 0.3382, 0.563, 0.6933], ["B", 0.001, 0.7106, 0.9506], ["Ga", 0.1568, 0.4748, 0.9479], ["B", 0.7611, 0.4426, 0.6879], ["B", 0.0696, 0.3817, 0.7336], ["Ga", 0.1526, 0.8625, 0.8498], ["O", 0.4812, 0.7347, 0.8803], ["O", 0.2651, 0.5906, 0.6104], ["B", 0.2954, 0.1476, 0.7014], ["B", 0.3492, 0.8542, 0.8126], ["O", 0.3703, 0.7639, 0.8285], ["O", 0.4329, 0.3663, 0.6536], ["O", 0.4819, 0.8813, 0.7319], ["O", 0.2092, 0.3607, 0.9645], ["O", 0.0068, 0.3709, 0.7583], ["O", 0.6443, 0.0314, 0.7654], ["B", 0.1853, 0.5545, 0.6334], ["B", 0.3157, 0.018, 0.6622], ["O", 0.6175, 0.9899, 0.6433], ["O", 0.8797, 0.1674, 0.862], ["O", 0.1482, 0.2881, 0.6088], ["O", 0.5129, 0.6648, 0.8368], ["O", 0.7887, 0.1551, 0.6123], ["O", 0.075, 0.1734, 0.8406], ["B", 0.6345, 0.334, 0.8465], ["O", 0.1705, 0.6499, 0.6489], ["B", 0.4422, 0.5793, 0.6769], ["O", 0.7204, 0.8733, 0.96], ["B", 0.7417, 0.0453, 0.6298], ["B", 0.9064, 0.5798, 0.6222], ["Ga", 0.3072, 0.4039, 0.8013], ["O", 0.0627, 0.6705, 0.8558], ["O", 0.3346, 0.3931, 0.8981], ["B", 0.3482, 0.8367, 0.7369], ["O", 0.0437, 0.9435, 0.845], ["O", 0.1286, 0.4221, 0.6452], ["B", 0.1592, 0.7654, 0.7363], ["O", 0.1031, 0.4678, 0.8482], ["B", 0.428, 0.3098, 0.7402], ["B", 0.7868, 0.0852, 0.8442], ["B", 0.6656, 0.8195, 0.9329], ["O", 0.3617, 0.1026, 0.6845], ["O", 0.1542, 0.8673, 0.61], ["B", 0.0227, 0.2076, 0.8624], ["B", 0.1984, 0.3713, 0.8984], ["B", 0.0576, 0.6375, 0.6621], ["O", 0.3303, 0.764, 0.9091], ["O", 0.2371, 0.6983, 0.7401], ["O", 0.8132, 0.3254, 0.7848], ["O", 0.0308, 0.9936, 0.6173], ["O", 0.2989, 0.6599, 0.9627], ["B", 0.4106, 0.6699, 0.8215], ["B", 0.3278, 0.5282, 0.7214], ["B", 0.5621, 0.716, 0.8618], ["B", 0.6619, 0.423, 0.8946], ["O", 0.207, 0.4244, 0.7325], ["O", 0.0017, 0.6822, 0.9237], ["B", 0.8606, 0.3277, 0.7115], ["O", 0.7675, 0.5039, 0.913], ["O", 0.9615, 0.5074, 0.6101], ["B", 0.197, 0.1981, 0.7649], ["B", 0.2883, 0.036, 0.9005], ["O", 0.2984, 0.164, 0.8987], ["B", 0.5517, 0.0291, 0.7847], ["O", 0.2405, 0.9356, 0.8826], ["O", 0.0048, 0.4758, 0.9628], ["O", 0.692, 0.7372, 0.8686], ["O", 0.4202, 0.3705, 0.822], ["B", 0.9668, 0.6455, 0.7084], ["Ga", 0.2958, 0.8042, 0.9423], ["B", 0.425, 0.3579, 0.6256], ["B", 0.1058, 0.3007, 0.6338], ["O", 0.1638, 0.259, 0.7851], ["B", 0.9648, 0.0537, 0.6343], ["O", 0.4797, 0.4939, 0.6126], ["O", 0.9342, 0.608, 0.65], ["O", 0.2636, 0.1303, 0.8344], ["O", 0.8255, 0.5622, 0.7038], ["B", 0.3867, 0.3045, 0.8992], ["O", 0.7522, 0.7391, 0.7362], ["O", 0.1912, 0.996, 0.6507], ["O", 0.1371, 0.7937, 0.9626], ["O", 0.3482, 0.5796, 0.8005], ["O", 0.0888, 0.0942, 0.7505], ["O", 0.5786, 0.1494, 0.7978], ["O", 0.3276, 0.0045, 0.9268], ["O", 0.8315, 0.1206, 0.9635], ["B", 0.3903, 0.2483, 0.8337], ["B", 0.8671, 0.3288, 0.76], ["B", 0.508, 0.6283, 0.6249], ["O", 0.2553, 0.8903, 0.8191], ["O", 0.3381, 0.2409, 0.7613], ["O", 0.5323, 0.7823, 0.9288], ["O", 0.823, 0.6244, 0.6106], ["O", 0.1557, 0.0728, 0.7046], ["O", 0.9257, 0.948, 0.7176], ["O", 0.068, 0.6673, 0.6897], ["B", 0.0865, 0.57, 0.8512], ["O", 0.5596, 0.4162, 0.7447], ["B", 0.4466, 0.7575, 0.9053], ["O", 0.8816, 0.6749, 0.9643], ["B", 0.1246, 0.0801, 0.8397], ["O", 0.3981, 0.9652, 0.6546], ["B", 0.854, 0.012, 0.9608], ["B", 0.1308, 0.9502, 0.626], ["O", 0.4946, 0.2424, 0.848], ["O", 0.7158, 0.9347, 0.7307], ["B", 0.542, 0.4365, 0.6715], ["O", 0.2676, 0.9043, 0.7354], ["O", 0.435, 0.9746, 0.963], ["O", 0.0349, 0.1755, 0.6484], ["O", 0.7152, 0.3528, 0.8241], ["B", 0.8801, 0.6331, 0.9084], ["O", 0.0908, 0.256, 0.8863], ["O", 0.4409, 0.5878, 0.7374], ["O", 0.7917, 0.3038, 0.736], ["O", 0.3822, 0.2744, 0.7136], ["O", 0.4632, 0.6285, 0.651], ["B", 0.7713, 0.7611, 0.8908], ["O", 0.4806, 0.0284, 0.61]]}, "structure_after_r2scan": {"lattice_angstrom": [[9.567, 5.524, 0.0], [-9.567, 5.524, 0.0], [0.0, 0.0, 48.84]], "sites_fractional": [["Ga", 0.9975, 0.5017, 0.574], ["Ga", 0.1663, 0.8394, 0.5741], ["Ga", 0.0028, 0.0004, 0.5761], ["Ga", 0.164, 0.3354, 0.5739], ["Ga", 0.3255, 0.6626, 0.5762], ["Ga", 0.337, 0.1751, 0.5756], ["Ga", 0.5003, 0.5025, 0.5727], ["Ga", 0.6569, 0.8236, 0.5753], ["Ga", 0.4983, 0.0026, 0.5749], ["Ga", 0.6698, 0.3334, 0.5675], ["Ga", 0.8322, 0.6629, 0.5743], ["Ga", 0.8352, 0.1695, 0.5764], ["N", 0.165, 0.6712, 0.5616], ["N", 0.3336, 0.0075, 0.5614], ["N", 0.1668, 0.1657, 0.5616], ["N", 0.3328, 0.4996, 0.5609], ["N", 0.4938, 0.8321, 0.5623], ["N", 0.5035, 0.3371, 0.5607], ["N", 0.668, 0.6655, 0.5607], ["N", 0.8308, 0.9961, 0.5643], ["N", 0.6671, 0.1653, 0.5605], ["N", 0.8327, 0.5001, 0.5589], ["N", 0.9957, 0.8336, 0.5614], ["N", 0.9963, 0.3351, 0.5609], ["Ga", 0.167, 0.6677, 0.5218], ["Ga", 0.3333, 0.0013, 0.5218], ["Ga", 0.1665, 0.1658, 0.5219], ["Ga", 0.3325, 0.5, 0.5213], ["Ga", 0.4984, 0.8327, 0.5222], ["Ga", 0.4989, 0.3334, 0.5205], ["Ga", 0.6676, 0.667, 0.5212], ["Ga", 0.8334, 0.9992, 0.5228], ["Ga", 0.6668, 0.1647, 0.5208], ["Ga", 0.8348, 0.5015, 0.52], ["Ga", 0.9995, 0.8338, 0.5217], ["Ga", 0.999, 0.3334, 0.5215], ["N", 0.0, 0.5, 0.5082], ["N", 0.1667, 0.8333, 0.5082], ["N", 0.0, 0.0, 0.5082], ["N", 0.1667, 0.3333, 0.5082], ["N", 0.3333, 0.6667, 0.5082], ["N", 0.3333, 0.1667, 0.5082], ["N", 0.5, 0.5, 0.5082], ["N", 0.6667, 0.8333, 0.5082], ["N", 0.5, 0.0, 0.5082], ["N", 0.6667, 0.3333, 0.5082], ["N", 0.8333, 0.6667, 0.5082], ["N", 0.8333, 0.1667, 0.5082], ["Ga", 0.0, 0.5, 0.4681], ["Ga", 0.1667, 0.8333, 0.4681], ["Ga", 0.0, 0.0, 0.4681], ["Ga", 0.1667, 0.3333, 0.4681], ["Ga", 0.3333, 0.6667, 0.4681], ["Ga", 0.3333, 0.1667, 0.4681], ["Ga", 0.5, 0.5, 0.4681], ["Ga", 0.6667, 0.8333, 0.4681], ["Ga", 0.5, 0.0, 0.4681], ["Ga", 0.6667, 0.3333, 0.4681], ["Ga", 0.8333, 0.6667, 0.4681], ["Ga", 0.8333, 0.1667, 0.4681], ["N", 0.1667, 0.6667, 0.455], ["N", 0.3333, 1.0, 0.455], ["N", 0.1667, 0.1667, 0.455], ["N", 0.3333, 0.5, 0.455], ["N", 0.5, 0.8333, 0.455], ["N", 0.5, 0.3333, 0.455], ["N", 0.6667, 0.6667, 0.455], ["N", 0.8333, 1.0, 0.455], ["N", 0.6667, 0.1667, 0.455], ["N", 0.8333, 0.5, 0.455], ["N", 0.0, 0.8333, 0.455], ["N", 1.0, 0.3333, 0.455], ["Ga", 0.1667, 0.6667, 0.4149], ["Ga", 0.3333, 1.0, 0.4149], ["Ga", 0.1667, 0.1667, 0.4149], ["Ga", 0.3333, 0.5, 0.4149], ["Ga", 0.5, 0.8333, 0.4149], ["Ga", 0.5, 0.3333, 0.4149], ["Ga", 0.6667, 0.6667, 0.4149], ["Ga", 0.8333, 1.0, 0.4149], ["Ga", 0.6667, 0.1667, 0.4149], ["Ga", 0.8333, 0.5, 0.4149], ["Ga", 0.0, 0.8333, 0.4149], ["Ga", 1.0, 0.3333, 0.4149], ["N", 0.0, 0.5, 0.4018], ["N", 0.1667, 0.8333, 0.4018], ["N", 0.0, 0.0, 0.4018], ["N", 0.1667, 0.3333, 0.4018], ["N", 0.3333, 0.6667, 0.4018], ["N", 0.3333, 0.1667, 0.4018], ["N", 0.5, 0.5, 0.4018], ["N", 0.6667, 0.8333, 0.4018], ["N", 0.5, 0.0, 0.4018], ["N", 0.6667, 0.3333, 0.4018], ["N", 0.8333, 0.6667, 0.4018], ["N", 0.8333, 0.1667, 0.4018], ["Ga", 0.0, 0.5, 0.3618], ["Ga", 0.1667, 0.8333, 0.3618], ["Ga", 0.0, 0.0, 0.3618], ["Ga", 0.1667, 0.3333, 0.3618], ["Ga", 0.3333, 0.6667, 0.3618], ["Ga", 0.3333, 0.1667, 0.3618], ["Ga", 0.5, 0.5, 0.3618], ["Ga", 0.6667, 0.8333, 0.3618], ["Ga", 0.5, 0.0, 0.3618], ["Ga", 0.6667, 0.3333, 0.3618], ["Ga", 0.8333, 0.6667, 0.3618], ["Ga", 0.8333, 0.1667, 0.3618], ["N", 0.1667, 0.6667, 0.3487], ["N", 0.3333, 1.0, 0.3487], ["N", 0.1667, 0.1667, 0.3487], ["N", 0.3333, 0.5, 0.3487], ["N", 0.5, 0.8333, 0.3487], ["N", 0.5, 0.3333, 0.3487], ["N", 0.6667, 0.6667, 0.3487], ["N", 0.8333, 1.0, 0.3487], ["N", 0.6667, 0.1667, 0.3487], ["N", 0.8333, 0.5, 0.3487], ["N", 0.0, 0.8333, 0.3487], ["N", 1.0, 0.3333, 0.3487], ["H", 0.3333, 1.0, 0.3278], ["H", 0.1667, 0.1667, 0.3278], ["H", 0.3333, 0.5, 0.3278], ["H", 0.5, 0.8333, 0.3278], ["H", 0.6667, 0.6667, 0.3278], ["H", 0.6667, 0.1667, 0.3278], ["H", 0.8333, 0.5, 0.3278], ["H", 0.0, 0.8333, 0.3278], ["H", 1.0, 0.3333, 0.3278], ["Ga", 0.0062, 0.4969, 0.997], ["Ga", 0.1646, 0.8289, 0.0012], ["Ga", 0.002, 0.0011, 0.0003], ["Ga", 0.1683, 0.3312, 0.9985], ["Ga", 0.3305, 0.6684, 0.0004], ["Ga", 0.338, 0.1653, 0.9993], ["Ga", 0.4981, 0.5023, 0.0052], ["Ga", 0.67, 0.8371, 0.9994], ["Ga", 0.4972, 0.998, 0.0005], ["Ga", 0.669, 0.3347, 0.005], ["Ga", 0.8448, 0.6715, 0.9987], ["Ga", 0.839, 0.1666, 0.9992], ["N", 0.1633, 0.664, 0.0145], ["N", 0.3317, 0.9976, 0.014], ["N", 0.173, 0.1668, 0.0123], ["N", 0.335, 0.5042, 0.0142], ["N", 0.5032, 0.8343, 0.0125], ["N", 0.5022, 0.3367, 0.0135], ["N", 0.6717, 0.668, 0.0109], ["N", 0.8329, 0.9982, 0.0146], ["N", 0.6676, 0.1662, 0.0119], ["N", 0.8374, 0.5, 0.0121], ["N", 0.003, 0.8369, 0.014], ["N", 0.0016, 0.3302, 0.0132], ["Ga", 0.1656, 0.666, 0.0533], ["Ga", 0.3321, 0.999, 0.0533], ["Ga", 0.1671, 0.1668, 0.0525], ["Ga", 0.3314, 0.5004, 0.0538], ["Ga", 0.5002, 0.8329, 0.0528], ["Ga", 0.4989, 0.3325, 0.0543], ["Ga", 0.6693, 0.6688, 0.0529], ["Ga", 0.8337, 0.0001, 0.0534], ["Ga", 0.6674, 0.165, 0.0532], ["Ga", 0.8367, 0.5018, 0.0529], ["Ga", 0.0012, 0.8348, 0.0533], ["Ga", 0.0004, 0.3333, 0.0525], ["N", 0.0, 0.5, 0.0663], ["N", 0.1667, 0.8333, 0.0663], ["N", 0.0, 0.0, 0.0663], ["N", 0.1667, 0.3333, 0.0663], ["N", 0.3333, 0.6667, 0.0663], ["N", 0.3333, 0.1667, 0.0663], ["N", 0.5, 0.5, 0.0663], ["N", 0.6667, 0.8333, 0.0663], ["N", 0.5, 0.0, 0.0663], ["N", 0.6667, 0.3333, 0.0663], ["N", 0.8333, 0.6667, 0.0663], ["N", 0.8333, 0.1667, 0.0663], ["Ga", 0.0, 0.5, 0.1064], ["Ga", 0.1667, 0.8333, 0.1064], ["Ga", 0.0, 0.0, 0.1064], ["Ga", 0.1667, 0.3333, 0.1064], ["Ga", 0.3333, 0.6667, 0.1064], ["Ga", 0.3333, 0.1667, 0.1064], ["Ga", 0.5, 0.5, 0.1064], ["Ga", 0.6667, 0.8333, 0.1064], ["Ga", 0.5, 0.0, 0.1064], ["Ga", 0.6667, 0.3333, 0.1064], ["Ga", 0.8333, 0.6667, 0.1064], ["Ga", 0.8333, 0.1667, 0.1064], ["N", 0.1667, 0.6667, 0.1195], ["N", 0.3333, 1.0, 0.1195], ["N", 0.1667, 0.1667, 0.1195], ["N", 0.3333, 0.5, 0.1195], ["N", 0.5, 0.8333, 0.1195], ["N", 0.5, 0.3333, 0.1195], ["N", 0.6667, 0.6667, 0.1195], ["N", 0.8333, 1.0, 0.1195], ["N", 0.6667, 0.1667, 0.1195], ["N", 0.8333, 0.5, 0.1195], ["N", 0.0, 0.8333, 0.1195], ["N", 1.0, 0.3333, 0.1195], ["Ga", 0.1667, 0.6667, 0.1595], ["Ga", 0.3333, 1.0, 0.1595], ["Ga", 0.1667, 0.1667, 0.1595], ["Ga", 0.3333, 0.5, 0.1595], ["Ga", 0.5, 0.8333, 0.1595], ["Ga", 0.5, 0.3333, 0.1595], ["Ga", 0.6667, 0.6667, 0.1595], ["Ga", 0.8333, 1.0, 0.1595], ["Ga", 0.6667, 0.1667, 0.1595], ["Ga", 0.8333, 0.5, 0.1595], ["Ga", 0.0, 0.8333, 0.1595], ["Ga", 1.0, 0.3333, 0.1595], ["N", 0.0, 0.5, 0.1726], ["N", 0.1667, 0.8333, 0.1726], ["N", 0.0, 0.0, 0.1726], ["N", 0.1667, 0.3333, 0.1726], ["N", 0.3333, 0.6667, 0.1726], ["N", 0.3333, 0.1667, 0.1726], ["N", 0.5, 0.5, 0.1726], ["N", 0.6667, 0.8333, 0.1726], ["N", 0.5, 0.0, 0.1726], ["N", 0.6667, 0.3333, 0.1726], ["N", 0.8333, 0.6667, 0.1726], ["N", 0.8333, 0.1667, 0.1726], ["Ga", 0.0, 0.5, 0.2127], ["Ga", 0.1667, 0.8333, 0.2127], ["Ga", 0.0, 0.0, 0.2127], ["Ga", 0.1667, 0.3333, 0.2127], ["Ga", 0.3333, 0.6667, 0.2127], ["Ga", 0.3333, 0.1667, 0.2127], ["Ga", 0.5, 0.5, 0.2127], ["Ga", 0.6667, 0.8333, 0.2127], ["Ga", 0.5, 0.0, 0.2127], ["Ga", 0.6667, 0.3333, 0.2127], ["Ga", 0.8333, 0.6667, 0.2127], ["Ga", 0.8333, 0.1667, 0.2127], ["N", 0.1667, 0.6667, 0.2258], ["N", 0.3333, 1.0, 0.2258], ["N", 0.1667, 0.1667, 0.2258], ["N", 0.3333, 0.5, 0.2258], ["N", 0.5, 0.8333, 0.2258], ["N", 0.5, 0.3333, 0.2258], ["N", 0.6667, 0.6667, 0.2258], ["N", 0.8333, 1.0, 0.2258], ["N", 0.6667, 0.1667, 0.2258], ["N", 0.8333, 0.5, 0.2258], ["N", 0.0, 0.8333, 0.2258], ["N", 1.0, 0.3333, 0.2258], ["H", 0.3333, 1.0, 0.2467], ["H", 0.1667, 0.1667, 0.2467], ["H", 0.3333, 0.5, 0.2467], ["H", 0.5, 0.8333, 0.2467], ["H", 0.6667, 0.6667, 0.2467], ["H", 0.6667, 0.1667, 0.2467], ["H", 0.8333, 0.5, 0.2467], ["H", 0.0, 0.8333, 0.2467], ["H", 1.0, 0.3333, 0.2467], ["O", 0.0352, 0.7193, 0.7332], ["O", 0.7834, 0.3313, 0.7011], ["O", 0.0128, 0.4093, 0.7171], ["O", 0.411, 0.1803, 0.9649], ["O", 0.6552, 0.4075, 0.6767], ["B", 0.4074, 0.0714, 0.9519], ["O", 0.5801, 0.7446, 0.6086], ["O", 0.9673, 0.002, 0.9638], ["O", 0.7567, 0.8539, 0.9149], ["O", 0.8277, 0.9878, 0.6321], ["O", 0.3653, 0.2462, 0.6111], ["B", 0.0768, 0.0824, 0.7286], ["B", 0.6126, 0.956, 0.7419], ["O", 0.2937, 0.5305, 0.9166], ["O", 0.4228, 0.8869, 0.7923], ["B", 0.5016, 0.0003, 0.6362], ["O", 0.7428, 0.0377, 0.8441], ["B", 0.7392, 0.2205, 0.8073], ["Ga", 0.6228, 0.6266, 0.7286], ["B", 0.8068, 0.9159, 0.7264], ["O", 0.5753, 0.3408, 0.9038], ["O", 0.7469, 0.4153, 0.8679], ["O", 0.8859, 0.764, 0.8946], ["O", 0.5535, 0.5518, 0.686], ["O", 0.3531, 0.5797, 0.6922], ["B", 0.0178, 0.7321, 0.95], ["Ga", 0.18, 0.4922, 0.9478], ["B", 0.7634, 0.4384, 0.6944], ["B", 0.1007, 0.4134, 0.7377], ["Ga", 0.1563, 0.8714, 0.8518], ["O", 0.4695, 0.6791, 0.8841], ["O", 0.2653, 0.5804, 0.6095], ["B", 0.2975, 0.1584, 0.704], ["B", 0.3347, 0.8416, 0.8152], ["O", 0.3513, 0.7544, 0.8328], ["O", 0.456, 0.369, 0.6531], ["O", 0.5006, 0.9659, 0.732], ["O", 0.2145, 0.3636, 0.9637], ["O", 0.0451, 0.3521, 0.7623], ["O", 0.6386, 0.9711, 0.7694], ["B", 0.1929, 0.5489, 0.6336], ["B", 0.3178, 0.0257, 0.664], ["O", 0.6184, 0.9908, 0.6433], ["O", 0.9465, 0.1599, 0.8764], ["O", 0.0925, 0.2654, 0.6068], ["O", 0.5207, 0.6842, 0.8376], ["O", 0.7824, 0.1559, 0.6118], ["O", 0.1619, 0.2325, 0.8522], ["B", 0.6789, 0.3201, 0.8471], ["O", 0.1739, 0.6433, 0.6481], ["B", 0.4543, 0.588, 0.6761], ["O", 0.7153, 0.8725, 0.961], ["B", 0.7418, 0.0479, 0.6295], ["B", 0.9104, 0.5805, 0.6223], ["Ga", 0.311, 0.3836, 0.8152], ["O", 0.046, 0.6837, 0.8622], ["O", 0.4088, 0.4135, 0.9003], ["B", 0.3644, 0.8927, 0.7363], ["O", 0.0718, 0.9809, 0.8513], ["O", 0.1469, 0.4185, 0.6456], ["B", 0.1755, 0.7942, 0.7364], ["O", 0.0927, 0.4825, 0.8649], ["B", 0.4454, 0.3478, 0.7407], ["B", 0.8459, 0.0979, 0.8585], ["B", 0.6571, 0.8045, 0.9343], ["O", 0.3576, 0.1078, 0.6864], ["O", 0.1584, 0.8675, 0.6104], ["B", 0.0906, 0.2388, 0.8746], ["B", 0.2863, 0.4132, 0.9034], ["B", 0.0663, 0.6422, 0.6618], ["O", 0.3646, 0.7747, 0.9112], ["O", 0.2716, 0.7471, 0.738], ["O", 0.8554, 0.2496, 0.7925], ["O", 0.0321, 0.9898, 0.6175], ["O", 0.3026, 0.6738, 0.9642], ["B", 0.3925, 0.6586, 0.8277], ["B", 0.3544, 0.5715, 0.721], ["B", 0.5635, 0.7103, 0.8637], ["B", 0.7053, 0.4296, 0.893], ["O", 0.2395, 0.4725, 0.7345], ["O", 0.0267, 0.7139, 0.923], ["B", 0.871, 0.3343, 0.7212], ["O", 0.8034, 0.5306, 0.9098], ["O", 0.9603, 0.5033, 0.6099], ["B", 0.2293, 0.222, 0.7709], ["B", 0.3105, 0.0404, 0.9006], ["O", 0.3338, 0.1737, 0.8985], ["B", 0.5569, 0.9895, 0.7885], ["O", 0.2588, 0.9363, 0.8838], ["O", 0.0188, 0.48, 0.9609], ["O", 0.7023, 0.7546, 0.8692], ["O", 0.4558, 0.3809, 0.8314], ["B", 0.9848, 0.6555, 0.7085], ["Ga", 0.3112, 0.8192, 0.9413], ["B", 0.4336, 0.3626, 0.6259], ["B", 0.0985, 0.2911, 0.6341], ["O", 0.1879, 0.2363, 0.796], ["B", 0.9682, 0.0522, 0.6344], ["O", 0.4899, 0.4981, 0.6123], ["O", 0.9435, 0.6142, 0.6495], ["O", 0.3021, 0.1362, 0.8386], ["O", 0.8441, 0.57, 0.7049], ["B", 0.4399, 0.3079, 0.9003], ["O", 0.7867, 0.7841, 0.7278], ["O", 0.1926, 0.9967, 0.6514], ["O", 0.1511, 0.8104, 0.9629], ["O", 0.3093, 0.5419, 0.8132], ["O", 0.1305, 0.1264, 0.7538], ["O", 0.6082, 0.1113, 0.803], ["O", 0.343, 0.0086, 0.9279], ["O", 0.8322, 0.1206, 0.9632], ["B", 0.4322, 0.2529, 0.8385], ["B", 0.9039, 0.286, 0.767], ["B", 0.5168, 0.6319, 0.6243], ["O", 0.2378, 0.8779, 0.8194], ["O", 0.3707, 0.3061, 0.7647], ["O", 0.5235, 0.7113, 0.9336], ["O", 0.8264, 0.6247, 0.6104], ["O", 0.1559, 0.0934, 0.7062], ["O", 0.9371, 0.029, 0.7248], ["O", 0.0829, 0.6833, 0.6885], ["B", 0.073, 0.5826, 0.8627], ["O", 0.5791, 0.4577, 0.7408], ["B", 0.4201, 0.6846, 0.9098], ["O", 0.8945, 0.6853, 0.9633], ["B", 0.173, 0.1119, 0.8465], ["O", 0.4057, 0.9796, 0.6558], ["B", 0.8503, 0.0091, 0.9603], ["B", 0.1342, 0.9491, 0.6267], ["O", 0.5382, 0.2341, 0.8477], ["O", 0.6967, 0.9409, 0.724], ["B", 0.5578, 0.4423, 0.6725], ["O", 0.2657, 0.9387, 0.7366], ["O", 0.4545, 0.9852, 0.9636], ["O", 0.0435, 0.1698, 0.6496], ["O", 0.763, 0.3164, 0.8275], ["B", 0.9052, 0.6661, 0.9072], ["O", 0.1555, 0.3079, 0.898], ["O", 0.4752, 0.6506, 0.7342], ["O", 0.8148, 0.2671, 0.7453], ["O", 0.3891, 0.2829, 0.7161], ["O", 0.4694, 0.6309, 0.6497], ["B", 0.7781, 0.7891, 0.892], ["O", 0.4787, 0.028, 0.6103]]}, "definitions": "The barrier for holes is the channel's valence edge less the insulator's, and that for electrons is the insulator's conduction edge less the channel's. By our own rule, the glass's valence edge passes over one filled level for every 20 anions, which in oxides usually puts it 0.2 to 0.7 eV under the highest, and with nitrogen can put it further. Its conduction edge passes over up to as many empty levels that are spread over fewer than ten atoms.", "run_times": ["r²SCAN and HSE06 on the channel's crystal (4 atoms): 11 s on 16 vCPUs (Intel Xeon).", "melt, quench and vibrations of the glass with PET-MAD, 6 runs (130 atoms): 2,469 to 3,295 s each on 4 vCPUs (AMD EPYC).", "r²SCAN relaxation of the glass in the DFT code, 6 runs (130 atoms): 175 to 1,091 s each on 16 vCPUs (AMD EPYC, Intel Xeon).", "levels of the glass in the DFT code, once with HSE06 and twice with dielectric-dependent PBE0, 6 runs (130 atoms): 273 to 951 s each on 16 vCPUs (AMD EPYC, Intel Xeon).", "melt and quench of the insulator on the channel with PET-MAD, 10 runs (312 atoms): 1,441 to 2,166 s each on 16 vCPUs (AMD EPYC).", "r²SCAN relaxation of the stack in the DFT code, 10 runs (402 atoms): 450 to 1,571 s each on 16 vCPUs (AMD EPYC, Intel Xeon)."]}